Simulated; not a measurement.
{"formula": "AlSnSe", "space_group": "R-3m", "property": "optical response and colour of a metal", "method": {"name": "r²SCAN+rVV10", "program": "dft", "known_error": "In our tests on 21 metals, its reflectance near 633 nm missed the measured one by 4 percentage points in the median, but by 19 to 28 in copper, TiN and AuAl₂, and in an earlier test by 38 in VN."}, "notes": ["The spectrum is that of independent particles, without local fields or spin–orbit coupling. The free electrons' damping isn't calculated, but taken as 0.1 eV. The transitions between bands are smeared by 0.1 eV, and their lifetimes, which would smooth peaks and dips, are left out.", "A reflectance is a flat surface's at normal incidence, and the colour is that of its mirror reflection in daylight. They and ε are means over polarisations. The film is free-standing and has that mean ε, and the sunlight is AM1.5G. The sphere is far smaller than the wavelength, and a value for a range is a mean over photon energy.", "Local fields would change ε most for light polarised perpendicular to its layers.", "The lowest plasmon is taken as the first energy at which ε₁ rises through zero with an ε₂ under 2, or under 5 if that zero is sharp. The strongest peak of energy loss can lie far higher."], "caution": "The crystal's structure or ground state is in some doubt; see the notes after the results.", "structure": {"cell": {"a": 4.075, "c": 35.16}, "sites": [["Al", "6c", 0, 0, 0.2602], ["Sn", "6c", 0, 0, 0.1855], ["Se", "6c", 0, 0, 0.3795]], "relaxed_in": "r²SCAN+rVV10", "starting_structure": "a guess, made by putting other elements into a structure that a learned potential had relaxed, and scaling its cell"}, "values": {"unscreened_plasma_energy_of_free_electrons_eV": 1.96, "least_unscreened_plasma_energy_over_polarisations_eV": 0.84, "polarisation_of_plasmon_and_onset": "across c", "lowest_plasmon_eV": 1.01, "interband_onset_eV": null, "width_of_clear_window_above_plasmon_eV": 0.0, "reflectance_percent": {"450 nm": 31, "550 nm": 29, "633 nm": 28, "650 nm": 27}, "permittivity_at_633_nm": {"ε1": 9.9, "ε2": 2.4}, "interband_ε2": {"0.5 eV": 9.2, "0.75 eV": 5.7, "1 eV": 1.3, "1.25 eV": 0.85, "1.5 eV": 1.1, "2 eV": 2.5, "3 eV": 4.1, "5 eV": 13}, "colour_CIELAB": {"L*": 61, "a*": -1, "b*": -3, "C*": 4}, "sunlight_absorbed_by_an_opaque_piece_percent": 72, "daylight_through_a_10_nm_film_percent": 60, "width_of_hyperbolic_range_eV": 0.2, "absorption_of_a_small_sphere_in_water_um2_per_um3": {"400 to 700 nm": 4.4, "700 to 1350 nm": 3.8}, "mean_interband_ε2_from_800_to_2500_nm": 3.3}, "ground_state": {"method": "r²SCAN+rVV10", "program": "dft", "energy_above_hull_meV_per_atom": 169, "magnetic_order": "none"}, "notes_on_the_results": {"notes": ["The free electrons' plasma energy is 1.96 eV (2.3 across c and 0.8 along c). The plasmon is given for light polarised across c, where the crystal conducts best. With the transitions between bands, the lowest plasmon lies at 1.01 eV, where that polarisation's ε₁ rises through zero and ε₂, with the free electrons' part, is 1.8. By axis, the lowest plasmons are: 1.01 eV across c and none under 8 eV (a zero at 0.25 eV is too damped) along c.", "Up to 8 eV, the mean ε₂ of the transitions between bands has local peaks of 12 at 3.4 eV and 18 at 4.4 eV. For light polarised across c, the ε₂ of the transitions between bands is already over 1 at 0.3 eV, the lowest energy that is looked at, so no onset is given. It is over 1 at the plasmon, so no clear window, in which it would stay under 1, opens there.", "At 633 nm, depending on the polarisation, it reflects 26% across c and 31% along c, a contrast of 5 points.", "Between 0.5 and 5 eV, a small sphere of it in water absorbs with its most prominent peak at 0.91 eV, where its cross-section for each volume is 21 μm² per μm³ and ε is −2.5 + 2.9i for the polarisation that absorbs most. By 5 eV that cross-section has risen further, to 39. The sphere's plasmon needs ε₁ near −3.5 and a small ε₂.", "From 0.31 eV to 0.51 eV the crystal is hyperbolic: ε₁ is negative for one polarisation and positive for another, and in both larger in size than ε₂. The loss matters least at 0.32 eV, where ε is −41 + 29i across c and 5.9 + 3.7i along c. Its lower end is set by the positive ε₁, and just beyond it ε is 4.3 + 4.5i along c. Its upper end is set by the negative ε₁, and just beyond it ε is −13 + 13i across c.", "The remaining notes are on the crystal's structure and ground state.", "The crystal's relaxation moved far from the starting structure."]}, "run_times": {"this_property": ["r²SCAN+rVV10 single point with independent-particle optics (6 atoms, 432 k-points, 47 empty bands): 23 min on 4 vCPUs (AMD EPYC)."]}}